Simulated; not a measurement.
{"formula": "MnCO3", "space_group": "R-3c", "property": "relaxed structure and ground state", "method": {"name": "LAK", "program": "VASP 6.6.1", "in_general": "The crystal is relaxed with density functional theory in VASP, a plane-wave PAW code, using LAK, a meta-GGA functional, with spin. DFT starts from a learned potential's guess (PET-MAD or PET-OMat) where that lies near the starting structure, and from the starting structure too where the guess goes far. A few collinear magnetic orders are tried wherever a moment survives, and the relaxation keeps the starting symmetry unless such an order lowers it. All this is at 0 K, for perfectly ordered crystals, without zero-point energy, spin–orbit coupling, a Hubbard U or long-range dispersion forces. VASP gives the energies, forces and stresses, and our own optimiser moves the atoms and the cell, with the stress corrected for the finite cutoff."}, "structure": {"cell": {"a": 4.796, "c": 15.697}, "sites": [["Mn", "6b", 0, 0, 0], ["C", "6a", 0, 0, 0.25], ["O", "18e", 0.2687, 0, 0.25]], "relaxed_in": "LAK", "starting_structure": "a measured one from the Crystallography Open Database", "before_relaxation": {"space_group": "R-3c", "cell": {"a": 4.773, "c": 15.642}, "sites": [["Mn", "6b", 0, 0, 0], ["C", "6a", 0, 0, 0.25], ["O", "18e", 0.2695, 0, 0.25]]}}, "values": {"volume_Å3_per_atom": 10.42, "density_g_per_cm3": 3.66, "formation_energy_eV_per_atom": -1.835, "band_gap_eV": 3.76, "least_direct_gap_eV": 3.83, "magnetic_order": "antiferromagnetic", "net_spin_moment_μB_per_formula_unit": 0.0, "largest_atomic_spin_moment_μB": 4.3}, "measured": ["Measured at an unlisted temperature: a = 4.773 Å and c = 15.642 Å (Maslen et al., Acta Crystallographica B, 1995; COD 2101387). The relaxed volume is 1.3% larger. In the measured cell, the relaxed fractional coordinates put every atom within 0.01 Å of its measured place."], "notes_on_the_results": {"notes": ["Relaxed MnCO₃: space group R-3c, 10 atoms in the primitive cell, 10.42 Å³ per atom, 3.66 g/cm³", "Neighbours: Mn has 6 O at 2.20 Å [MnO₆ octahedron]. C has 3 O at 1.29 Å. O has 1 C at 1.29 Å and 2 Mn at 2.20 Å. The shortest Mn–Mn distance is 3.81 Å.", "Formation energy: −1.835 eV per atom, from antiferromagnetic δ-Mn (space group Im-3m, not its usual form), graphite (space group P6_3/mmc) and O₂ molecules.", "Magnetism: antiferromagnetic, with no net moment. Spins are opposed in all of the Mn–Mn pairs at 3.81 Å and in none at 4.80 Å. The spins form alternating (001) layers, 2.6 Å apart. The moments within atomic spheres, whose radii are about 0.4 of each atom's shortest bond and so grow with it, are Mn ±4.30 μB.", "This is the lowest state found from six collinear starts. On the structure relaxed from parallel spins, rougher runs with fewer k-points give the states these energies in meV per Mn, by the share of Mn–Mn pairs that are opposed: this order (all at 3.81 Å and none at 4.80 Å), −17.2; 2/3 at 3.81 Å and 2/3 at 4.80 Å, −14.8; half at 3.81 Å and 2/3 at 4.80 Å, −12.4; 1/3 at 3.81 Å and 2/3 at 4.80 Å, −11.9; parallel, 0. With the full k-points, and relaxed only where that promised a gain, this state lies 17.2 meV per Mn below parallel spins. This order promised next to none, so its structure is the one to which the parallel start relaxed. In the rougher runs, another order has nearly this one's energy, and a gap in LAK that is about 0.4 eV narrower. The list leaves out further states, from −5.4 up.", "Band gap (LAK): 3.76 eV, indirect, from the zone-boundary point k = (0.5, 0, 0.5) to the zone-boundary point k = (0, 0, 1.5). The least direct gap is 3.83 eV, at the zone-boundary point k = (0, 0, 1.5). Here k is in the reciprocal axes of the conventional cell."]}, "run_times": {"this_calculation": ["VASP, LAK single point, 9 runs (spin-polarised): from 87 s (10 atoms, 50 k-points, light settings) to 12 min (20 atoms, 32 k-points, light settings) on 4 vCPUs, summing to 44 min.", "VASP, LAK single point (10 atoms, 200 k-points, spin-polarised): 2.3 min on 16 vCPUs (AMD EPYC).", "The learned potential PET-OMat, finite-difference Hessian to precondition DFT's relaxation (10 atoms): 11 s on 4 vCPUs (Intel Xeon).", "VASP, LAK relaxation (10 atoms, 4×4×4 k-mesh, spin-polarised, 3 steps): 3.4 min on 16 vCPUs (Intel Xeon).", "VASP, LAK single point with band energies (10 atoms, 200 k-points, bands at 189 k-points, spin-polarised): 8.0 min on 16 vCPUs (AMD EPYC).", "Together these used 6.6 vCPU-hours."]}}